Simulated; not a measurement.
{"formula": "Cu2ScF8", "space_group": "C2/m", "property": "relaxed structure and formation energy", "method": {"name": "r²SCAN", "program": "dft", "known_error": "On oxides and halides in our tests, it missed measured formation enthalpies by 0.07 eV per atom and volumes by 1% on average. Its competing phases and elements may have used any of our builds. Put on one zero, their energies agreed within 0.13 meV per atom in nine of ten, but about one magnetic run in fifty ended in another state."}, "notes": ["The hull is built from a list of measured and predicted phases of these elements, in the same method. Most of those were relaxed by a learned potential and then loosely by DFT, which in a few left the potential's cell as it was.", "In our tests the cohesive energies of 22 transition metals missed by 0.4 eV per atom on average, and a compound carries its elements' errors in proportion.", "The states at the Fermi level are averaged over about 0.1 eV.", "A label such as F1 counts that element's sites, in the structure's order.", "The formation energy is relative to fcc Cu, hcp Sc (ferromagnetic in r²SCAN, unlike the real metal; the moments lower that metal by about 40 meV per Sc atom) and F₂ molecules.", "Our list of phases has no other structure of this formula, so none was compared.", "Without a U, r²SCAN can turn an insulating oxide or halide with moments into a metal.", "r²SCAN can give a metal moments that are too large, or that the real one lacks, and can choose the wrong order."], "caution": "Some of these results are doubtful; see the notes after them.", "structure": {"cell": {"a": 9.123, "b": 6.69, "c": 4.267, "beta": 91.89}, "sites": [["Cu", "4i", 0.3821, 0, 0.7463], ["Sc", "2a", 0, 0, 0], ["F", "4i", 0.1784, 0, 0.7381], ["F", "4i", 0.4073, 0, 0.2491], ["F", "8j", 0.1068, 0.2206, 0.2417]], "relaxed_in": "r²SCAN", "before_relaxation": {"source": "a calculated one from the Alexandria database", "space_group": "C2/m", "cell": {"a": 9.166, "b": 6.749, "c": 4.424, "beta": 92.75}, "sites": [["Cu", "4i", 0.381, 0, 0.7465], ["Sc", "2a", 0, 0, 0], ["F", "4i", 0.175, 0, 0.7383], ["F", "4i", 0.4085, 0, 0.2492], ["F", "8j", 0.109, 0.2186, 0.2392]]}}, "values": {"formation_energy_eV_per_atom": -2.608, "energy_above_hull_meV_per_atom": 44, "cohesive_energy_eV_per_atom": 4.32, "band_gap_eV": 0.0, "states_at_fermi_level_per_eV_per_atom": 0.09, "unenhanced_sommerfeld_coefficient_mJ_per_K2_per_mol_of_atoms": 0.21, "density_g_per_cm3": 4.13, "volume_Å3_per_atom": 11.83, "magnetic_order": "antiferromagnetic", "kind_of_order_is_decided_in_this_method": false, "net_moment_μB_per_formula_unit": 0.0, "dimensions_of_bonding": 3, "is_polar": false, "nearest_neighbours_Å": {"Cu–F": 1.86, "Sc–F": 2.0}, "neighbours": {"Cu": "6 F at 1.86 to 2.15 Å [CuF₆ octahedron, uneven bonds, angles 83 to 97°]", "Sc": "6 F (2 at 2.00 and 4 at 2.03 Å) [ScF₆ octahedron, angles 84 to 96°]", "F1": "1 Cu at 1.86 Å and 1 Sc at 2.00 Å (Cu–F–Sc 145°)", "F2": "3 Cu (1 at 1.92, 1 at 2.14 and 1 at 2.15 Å)", "F3": "1 Cu at 1.87 Å and 1 Sc at 2.03 Å (Cu–F–Sc 140°)"}, "shortest_distances_of_other_pairs_Å": {"Cu–Cu": 3.0, "Cu–Sc": 3.67}, "lowest_mixture_of_other_formulas": [{"formula": "CuF3", "space_group": "R-3c", "share_of_atoms": 0.364, "formation_energy_eV_per_atom": -1.662, "structure_is_from": "our own calculations"}, {"formula": "ScF3", "space_group": "Pm-3m", "share_of_atoms": 0.364, "formation_energy_eV_per_atom": -4.256, "structure_is_from": "the Materials Project"}, {"formula": "CuF2", "space_group": "P2_1/c", "share_of_atoms": 0.273, "formation_energy_eV_per_atom": -1.833, "structure_is_from": "the Materials Project"}], "energy_above_that_mixture_meV_per_atom": 44}, "notes_on_the_results": {"notes": ["DFT reaches this structure both by itself and after a learned potential has taken the relaxation's first steps. No distortion of lower symmetry was looked for, except any that an order of spins or orbitals brings, so the crystal may be unstable against one.", "Through its 6 F, Cu shares edges with 2 Cu, and corners with 2 Cu (Cu–F–Cu 168°) and 3 Sc. Through its 6 F, Sc shares corners with 6 Cu.", "The magnetic order is undecided, since the lowest states are too close to rank with confidence.", "Its Fermi level lies about 0.6 eV below a gap of about 0.8 eV, with 2 holes between them for every 22 atoms."]}, "run_times": {"relaxation_and_ground_state": ["The learned potential PET-MAD, first guess at the structure, which DFT may not use (11 atoms): 15 s on 4 vCPUs (Intel Xeon).", "r²SCAN single point, 8 runs (11 atoms): from 8 s (147 k-points, light settings) to 18 s (147 k-points, spin-polarised, light settings) on 4 vCPUs (AMD EPYC), summing to 1.8 min.", "r²SCAN single point, 15 runs (spin-polarised): from 8 s (11 atoms, 252 k-points, light settings) to 57 s (22 atoms, 360 k-points) on 16 vCPUs, summing to 4.4 min.", "r²SCAN relaxation, 3 runs (11 atoms, spin-polarised): from 11 s (120 k-points, 5 steps) to 25 s (288 k-points, 8 steps) on 16 vCPUs (AMD EPYC), summing to 56 s.", "r²SCAN single point with band energies (22 atoms, 360 k-points, bands at 434 k-points, spin-polarised): 1.8 min on 16 vCPUs (AMD EPYC).", "Together these used 2.0 vCPU-hours."]}}